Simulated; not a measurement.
{"formula": "CaWON2", "space_group": "P1", "property": "second-order optical susceptibility", "method": {"name": "r²SCAN perturbation theory to third order, for the electrons at low frequency with the ions held", "program": "The DFT code, with our own scripts for the figures over directions", "known_error": "In our tests on CdTe, ZnGeP₂, GaAs and ZnO, whose gaps in r²SCAN are under 1.5 eV, the largest entries were 1.2, 1.2, 1.35 and 3.2 times those measured with infrared light (ZnO's by Zu et al., arXiv:2304.14532), and a smaller entry was far rougher."}, "notes": ["The response has local fields but no excitons, and keeps r²SCAN's own gap, which is about 1.1 eV on its k-mesh, though a mesh can miss the band edges.", "d is half of χ⁽²⁾, in Voigt's notation with x along a and y in the plane of a and b. Symmetry, and Kleinman's at low frequency, gives the entries that aren't listed, and all change sign in the inverted crystal.", "A powder's d is Kurtz and Perry's root mean square over orientations, which ignores phase matching. The largest d is a size, without its sign.", "The values leave out spin–orbit coupling."], "structure": {"cell": {"a": 5.516, "b": 5.533, "c": 9.632, "alpha": 74.29, "beta": 73.61, "gamma": 60.7}, "sites": [["Ca", "1a", 0, 0, 0], ["Ca", "1a", 0.2383, 0.2488, 0.2526], ["Ca", "1a", 0.4919, 0.49, 0.4991], ["Ca", "1a", 0.7449, 0.7788, 0.7348], ["W", "1a", 0.0939, 0.1504, 0.6344], ["W", "1a", 0.3542, 0.3984, 0.8727], ["W", "1a", 0.6291, 0.6328, 0.1173], ["W", "1a", 0.8778, 0.8561, 0.3672], ["O", "1a", 0.0791, 0.9032, 0.5303], ["O", "1a", 0.5181, 0.0271, 0.5312], ["O", "1a", 0.5618, 0.3766, 0.0441], ["O", "1a", 0.7846, 0.2494, 0.3019], ["N", "1a", 0.0203, 0.4843, 0.0339], ["N", "1a", 0.2112, 0.3155, 0.7521], ["N", "1a", 0.232, 0.717, 0.255], ["N", "1a", 0.2987, 0.7505, 0.7863], ["N", "1a", 0.487, 0.9447, 0.992], ["N", "1a", 0.6839, 0.8099, 0.2595], ["N", "1a", 0.7647, 0.2073, 0.7671], ["N", "1a", 0.9605, 0.4802, 0.502]], "relaxed_in": "r²SCAN", "starting_structure": "a calculated one from the Open Quantum Materials Database"}, "values": {"powder_d_pm_per_V": 72.8, "largest_d_with_pump_and_harmonic_polarised_alike_pm_per_V": 114, "light_polarised_for_that_d": "at θ = 38° from z and φ = 9° from x", "d_pm_per_V": {"d33": 98.7, "d31": 58.4, "d22": -42.4, "d32": 24.2, "d11": 15.2, "d23": -12.4, "d14": 12.4, "d12": 9.03, "d16": 7.58, "d13": 7.49}, "refractive_indices_for_light_polarised": {"at θ = 76° from z and φ = −92° from x": 2.817, "at θ = 27° from z and φ = 27° from x": 2.941, "at θ = 68° from z and φ = 172° from x": 3.127}, "miller_ratio_pm_per_V": 0.154}, "ground_state": {"method": "r²SCAN", "program": "dft", "energy_above_hull_meV_per_atom": 0, "magnetic_order": "none"}, "notes_on_the_results": {"notes": ["Miller's ratio is the powder's d over the cube of the mean linear susceptibility. The run bounds its own numerical error at 0.16 pm/V in an entry of d.", "The remaining notes are on the crystal's structure and ground state.", "At its size, the gap in r²SCAN is typically 20 to 40% too narrow, by our tests, and can be under half the real one."]}, "run_times": {"this_property": ["r²SCAN DFPT Raman tensors and χ⁽²⁾ with their ground state (20 atoms, 48 k-points, 144-point k-mesh for the density and further k-points of its own for the field's response): 8.3 min on 16 vCPUs (AMD EPYC)."]}}